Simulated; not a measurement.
{"formula": "BaGa2As2", "space_group": "P2_1/c", "property": "relaxed structure and formation energy", "method": {"name": "r²SCAN+rVV10", "program": "dft", "known_error": "On compounds with a large volume per atom in our tests, it missed measured formation enthalpies by 0.06 eV per atom and volumes by 1.7% on average. Its competing phases and elements may have used one too. Put on one zero, their energies agreed within 0.13 meV per atom in nine of ten, but about one magnetic run in fifty ended in another state."}, "notes": ["A learned potential took the relaxation's first steps, and DFT finished it. No distortion of lower symmetry was looked for, except any that an order of spins or orbitals brings, so the crystal may be unstable against one.", "The hull is built from a list of measured and predicted phases of these elements, in the same method. Most of those were relaxed by a learned potential and then loosely by DFT, which in a few left the potential's cell as it was.", "A label such as Ga1 counts that element's sites, in the structure's order.", "The formation energy is relative to bcc Ba, α-Ga and grey As.", "The gap in r²SCAN+rVV10 is typically 20 to 30% too narrow, by our tests."], "structure": {"cell": {"a": 7.475, "b": 9.888, "c": 7.627, "beta": 115.39}, "sites": [["Ba", "4e", 0.0867, 0.1009, 0.2808], ["Ga", "4e", 0.4378, 0.0137, 0.7593], ["Ga", "4e", 0.4446, 0.7101, 0.8691], ["As", "4e", 0.2351, 0.6805, 0.0488], ["As", "4e", 0.2881, 0.1106, 0.9695]], "relaxed_in": "r²SCAN+rVV10", "before_relaxation": {"source": "a measured one from the Crystallography Open Database", "space_group": "P2_1/c", "cell": {"a": 7.495, "b": 9.901, "c": 7.643, "beta": 115.38}, "sites": [["Ba", "4e", 0.0855, 0.1005, 0.2796], ["Ga", "4e", 0.438, 0.0134, 0.7595], ["Ga", "4e", 0.444, 0.7102, 0.8703], ["As", "4e", 0.233, 0.6809, 0.0484], ["As", "4e", 0.2872, 0.1112, 0.9686]]}}, "values": {"formation_energy_eV_per_atom": -0.814, "energy_above_hull_meV_per_atom": 0, "cohesive_energy_eV_per_atom": 3.7, "band_gap_eV": 1.48, "gap_is_direct": false, "least_direct_gap_eV": 1.58, "density_g_per_cm3": 5.56, "volume_Å3_per_atom": 25.47, "magnetic_order": "none", "dimensions_of_bonding": 3, "is_polar": false, "nearest_neighbours_Å": {"Ga–As": 2.5, "Ga–Ga": 2.5, "Ba–As": 3.26}, "neighbours": {"Ba": "6 As at 3.26 to 3.40 Å [BaAs₆ octahedron, angles 75 to 119°]", "Ga1": "1 Ga at 2.50 Å and 3 As (1 at 2.51, 1 at 2.52 and 1 at 2.54 Å) [GaAs₃, with angles of 95, 102 and 113°]", "Ga2": "1 Ga at 2.50 Å and 3 As (1 at 2.50, 1 at 2.51 and 1 at 2.56 Å) [GaAs₃, with angles of 102, 108 and 111°]", "As1": "3 Ga (1 at 2.50, 1 at 2.51 and 1 at 2.54 Å) and 3 Ba (1 at 3.28, 1 at 3.35 and 1 at 3.40 Å)", "As2": "3 Ga (1 at 2.51, 1 at 2.52 and 1 at 2.56 Å) and 3 Ba (1 at 3.26, 1 at 3.31 and 1 at 3.36 Å)"}, "shortest_distances_of_other_pairs_Å": {"Ba–Ga": 3.54}, "lowest_mixture_of_other_formulas": [{"formula": "Ba7Ga4As9", "space_group": "Pmmn", "share_of_atoms": 0.485, "formation_energy_eV_per_atom": -1.121, "structure_is_from": "the Materials Project"}, {"formula": "GaAs", "space_group": "F-43m", "share_of_atoms": 0.364, "formation_energy_eV_per_atom": -0.441, "structure_is_from": "the Materials Project"}, {"formula": "BaGa4", "space_group": "I4/mmm", "share_of_atoms": 0.151, "formation_energy_eV_per_atom": -0.527, "structure_is_from": "the Materials Project"}], "energy_above_that_mixture_meV_per_atom": -30}, "measured": ["Measured at 200 K: a = 7.495 Å, b = 9.901 Å, c = 7.643 Å and β = 115.38° (He et al., Inorganic Chemistry, 2010; COD 4316405). The relaxed volume is 0.6% smaller. In the measured cell, the relaxed fractional coordinates put every atom within 0.02 Å of its measured place.", "Measured on BaGa2As2 (phase not stated): density 5.53 g/cm³ (200 K, calculated from X-ray cell).", "Measured: volume 25.62 Å³/atom (200 K, diffraction)."], "notes_on_the_results": {"notes": ["Through its 6 As, Ba shares edges with 6 Ba and 2 Ga, and corners with 14 Ga. Through its 3 As, Ga1 shares edges with 1 Ba and 2 Ga, and corners with 7 Ba and 2 Ga (Ga–As–Ga 95 to 96°). Through its 3 As, Ga2 shares edges with 1 Ba and 1 Ga, and corners with 7 Ba and 4 Ga (Ga–As–Ga 95 to 102°).", "Learned potentials relaxed some other structures of this formula and put them higher, and DFT didn't calculate them, so one may still be lower. The nearest are in space groups P2/m and R-3m, and are estimated to lie about 20 and 50 meV per atom higher.", "The relaxed crystal is itself among the listed phases, one from the Materials Project, and the Materials Project or the COD lists a sample in its space group.", "No moments survive from a start with parallel spins.", "The band gap is indirect, from a point near k = (0.14, 0.28, −0.21) to a point near k = (0.28, 0.46, −0.48). At their nearest, the two edges' k-points lie 0.25 Å⁻¹ apart. The least direct gap lies at a point near k = (0.2, 0.32, −0.14). Here k is in the reciprocal axes of the conventional cell."]}, "run_times": {"relaxation_and_ground_state": ["r²SCAN+rVV10 single point (20 atoms, 3×3×3 k-mesh, spin-polarised): 48 s on 4 vCPUs (Intel Xeon Platinum 8259CL).", "r²SCAN+rVV10 single point (20 atoms, 90 k-points): 37 s on 16 vCPUs (Intel Xeon).", "r²SCAN+rVV10 relaxation (20 atoms, 3×3×3 k-mesh, 6 steps): 29 s on 4 vCPUs (Intel Xeon 6975P-C).", "r²SCAN+rVV10 single point with band energies, 4 runs (20 atoms, 3×3×3 k-mesh): from 24 s (bands at 17 k-points) to 75 s (bands at 51 k-points) on 4 vCPUs, summing to 3.4 min.", "Together these used 29 vCPU-minutes."]}}